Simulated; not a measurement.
{"formula": "Ag2PtF8", "space_group": "C2/m", "property": "electronic permittivity and Born charges", "method": {"name": "HSE06 perturbation theory, with the ions held, on the structure from r²SCAN, in its magnetic order and averaged over that order's domains", "program": "dft", "known_error": "In our tests of HSE06 on 15 magnetic insulators, beside four in which it gave no value or didn't finish, the electronic permittivity was typically 6% from the measured one, and no crystal's mean error was much over 10%, except in two compounds of Eu, whose values were 20 and 51% too high, but no tested crystal had a moment on a 4d or 5d metal."}, "notes": ["The indices and the reflectance, at normal incidence, hold well below the gap and above the vibrations, and the polarisability is by Clausius and Mossotti's relation. A single permittivity is a mean over directions, and the single index and the reflectance follow from the mean electronic permittivity. The principal indices are listed lowest first, and the birefringence is their spread.", "Tensors have x along a and y in the plane of a and b, and a Born tensor is that of the atom at its site's listed position, with a row for each direction of the field. An element's sites are numbered in the structure's order.", "The structure's stability wasn't tested in HSE06.", "The values leave out spin–orbit coupling.", "The remaining notes are on the crystal's structure and ground state.", "r²SCAN can choose the wrong magnetic order, or give one to a crystal that really has none."], "caution": "Some of these results are doubtful; see the notes after them.", "values": {"electronic_permittivity": 3.42, "refractive_index": 1.85, "principal_refractive_indices": [1.695, 1.791, 2.046], "birefringence": 0.352, "reflectance_below_the_gap": 0.089, "electronic_polarisability_Å3_per_formula_unit": 16.1, "electronic_permittivity_tensor": [[4.12, 0, 0.28], [0, 3.21, 0], [0.28, 0, 2.94]], "born_charges_e": [{"site": "Ag", "mean": 2.55, "tensor": [[3.17, 0, 0.13], [0, 2.38, 0], [0.42, 0, 2.11]]}, {"site": "Pt", "mean": 3.18, "tensor": [[3.33, 0, 0.87], [0, 3.12, 0], [-0.36, 0, 3.09]]}, {"site": "F1", "mean": -1.09, "tensor": [[-2.17, 0, -0.89], [0, -0.29, 0], [-0.66, 0, -0.81]]}, {"site": "F2", "mean": -1.05, "tensor": [[-1.22, 0, -0.17], [0, -0.57, 0], [-0.32, 0, -1.37]]}, {"site": "F3", "mean": -1.0, "tensor": [[-0.72, -0.31, 0.25], [-0.69, -1.54, 0.58], [0.37, 0.5, -0.73]]}]}, "structure": {"cell": {"a": 9.075, "b": 7.23, "c": 4.634, "beta": 83.16}, "sites": [["Ag", "4i", 0.3592, 0, 0.2701], ["Pt", "2a", 0, 0, 0], ["F", "4i", 0.126, 0, 0.3096], ["F", "4i", 0.415, 0, 0.754], ["F", "8j", 0.132, 0.1856, 0.809]], "relaxed_in": "r²SCAN", "starting_structure": "a calculated one from the Alexandria database"}, "ground_state": {"method": "r²SCAN", "program": "dft", "energy_above_hull_meV_per_atom": 42, "magnetic_order": "antiferromagnetic"}, "notes_on_the_results": {"notes": ["Where the gap without exact exchange is narrow or closed, as it is here, HSE06's electronic permittivity can be far off.", "The remaining notes are on the crystal's structure and ground state.", "Without a U, the gap in r²SCAN of a compound with moments on an open d shell can be several times too narrow."]}, "run_times": {"this_property": ["HSE06 single point (22 atoms, 30 k-points, spin-polarised): 52 s on 16 vCPUs (Intel Xeon).", "HSE06 DFPT permittivity and Born charges with their ground state (22 atoms, 30 k-points, further k-points of its own for the field's response, spin-polarised): 6.6 min on 32 vCPUs (AMD EPYC).", "Together these used 3.7 vCPU-hours."]}}